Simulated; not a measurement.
{"film": "amorphous In–Ga–Zn oxide (In:Ga:Zn = 1:4:1)", "defect": "one added H", "method": "Plane-wave PAW DFT in VASP 6.6.1, with the potentials In_d, Ga_d_GW, Zn, O and H, at 450 eV, in a periodic amorphous cell of about 72 metal atoms, made self-consistent at the one k-point (¼, ¼, ¼). Each run begins with a rough one in PBEsol, which in a charged cell gives a BRMIX warning, as it starts from neutral atoms. Every run is a single point at a structure that r²SCAN relaxed in our DFT code, in a cell that a learned potential had quenched. A defect's structure is a minimum from a search about one site. It needn't be the lowest there, nor its charge the stable one. The cell has one defect for about 100 O, and a uniform background cancels any charge. Its O are matched to the perfect film's by the least movement, which also names any vacant site, and a distance from the defect is from the nearest of that site and its H. r²SCAN and LAK are meta-GGAs, and HSE06 is a screened hybrid. A quadrupole coupling, as NMR sees it, is C_Q = eQV_zz/h, where V_zz is the largest principal value in size of the electric field gradient at the nucleus, with the atoms at rest and no spin. η is that tensor's asymmetry, from 0 to 1, and near 1 the sign of C_Q means little. Q is 2.85783 for ²H, −25.58 for ¹⁷O, 772 for ¹¹⁵In, 107 for ⁷¹Ga and 122 for ⁶⁷Zn, in mb (Pyykkö, Mol. Phys. 116, 1328, 2018), the last good to 8%. The cores are frozen, so their polarisation is left out. The atoms described are any H, any hydroxyl's O, the nearest metal to any H on metal and, where electrons are trapped, the nearby metal or pair of metals whose spheres gain most s electrons in r²SCAN. Beside an H, those must also match the metals that hold the electrons in our DFT code. If that leaves no O or no metal, the most changed one is added, which is that within 4 Å whose 1s level the defect moves most, up or down. In, Ga and Zn count as bonded to O within 2.65, 2.35 and 2.5 Å, and to H within 2.45, 2.2 and 2.25, and H to O within 1.3.", "film's_making": "The film is modelled by 8 cubic, periodic and stoichiometric cells of 174 atoms, with no surface and no hydrogen of their own. A learned potential cooled each from a melt, at 10 K/ps from 1,900 to 700 K, at no pressure. r²SCAN relaxed the cells to zero pressure, though a cube keeps a shear stress of about 1 GPa, and aged them: it put a vacancy (neutral, and +2) or a proton at each O, or a hydride beside each metal atom, relaxed, undid that and relaxed again, and kept any form that was over 0.04 eV lower with no O–O or metal–metal bond. A wider search can still find lower ones. A sputtered or ALD film isn't made so, and its structure may differ.", "known_errors": "Against PySCF's r²SCAN with all electrons in 11 small molecules, the gradients at In, Ga and Zn were on average 10 to 12% too small with the usual potentials, and 2 to 4% with semicore ones, which free the next s and p shells. With either they were about 4% too small at O, and 3% too large at H. In four cells of amorphous InGaZnO₄, semicore potentials raised In's by 10%, Ga's by 9% and Zn's by 4%. No value here is corrected for that. In five defects' cells with the usual potentials, a cutoff of 600 eV or four k-points moved an element's in r²SCAN by under 1% on average. No larger cell was tried, and no second code has repeated a film.", "lab_check": "Against seven measured couplings of Zn, Ga and O in crystalline oxides and hydroxides, r²SCAN's median miss was 20%, which misses our bar of 15%, LAK's 20% and HSE06's 18%. r²SCAN's were 20 to 26% too small at three Ga, 43% at the one Zn, and up to 17% too large at three O. With semicore potentials, which we tried afterwards, its median miss was 18%. We found none at In or H, or in a film.", "series": "Quadrupole couplings: added H atoms in amorphous In–Ga–Zn oxide (In:Ga:Zn = 1:4:1)", "cell": {"name": "cell 1, site 108", "atoms_with_no_defect": "In12 Ga48 Zn12 O102", "side_Å": 12.91, "film's_density_g/cm³": 5.53}, "charge": "−1", "hydrogen_is": "H on metal", "atoms_within_4_Å_of_the_defect_or_described_below,_by_their_numbers_in_this_cell,_xyz_in_Å": "H 174: 0.00 0.00 0.00; Zn 69: 0.35 0.77 -1.34; Ga 19: -0.20 0.93 1.52; O 165: -2.06 0.96 0.71; O 160: 0.75 -0.48 2.26; Ga 47: -2.48 -0.88 0.58; O 122: 2.19 -0.70 -1.40; O 116: 1.11 2.23 1.07; O 138: -1.38 -2.04 1.45; O 129: -0.42 -0.10 -2.90; O 162: -0.59 2.82 -1.16; O 121: 1.79 2.00 -1.76; Ga 43: 2.99 -1.59 0.04; O 100: -2.89 -1.37 -1.24; Ga 40: -2.26 2.57 -0.30; O 108: -0.10 -2.71 -2.15; Ga 24: 1.34 -1.67 -2.77; O 127: 1.94 -2.95 0.67; Ga 49: -0.14 -1.93 3.05; Ga 54: 1.02 3.46 -0.44; O 113: -0.91 1.47 3.21; Ga 30: -2.06 -0.95 -2.92; O 81: 3.52 -0.54 1.43; Ga 16: 2.53 -0.69 3.00", "about_this_form": ["This form came from a search for H on metal, which usually isn't the lowest at this charge: in r²SCAN a hydroxyl beside a metal–metal bond is often lower."], "nuclei": [{"nucleus": "²H of atom 174", "is": "an H on metal", "neighbours_(and_how_many_O_each_metal_has)": "Zn at 1.58 Å (4 O), Ga at 1.79 Å (4 O); nearest O at 2.38 and 2.43 Å", "C_Q_MHz": {"r²SCAN": 0.069, "LAK": 0.071, "HSE06": 0.07}, "η": {"r²SCAN": 0.36, "LAK": 0.36, "HSE06": 0.37}}, {"nucleus": "¹⁷O of atom 165", "is": "the most changed O within 4 Å", "neighbours_(and_how_many_O_each_metal_has)": "Ga at 1.89 Å (4 O), Ga at 1.91 Å (5 O), Ga at 2.03 Å (4 O)", "from_the_defect_Å": 2.38, "in_the_perfect_film": "Ga at 1.94 Å (4 O), Ga at 1.95 Å (4 O), Ga at 2.06 Å (5 O), Zn at 2.31 Å (5 O)", "moved_from_there_Å": 0.81, "in_the_perfect_film_in_r²SCAN": {"C_Q_MHz": 2.86, "η": 0.18}, "C_Q_MHz": {"r²SCAN": 5.81, "LAK": 5.55, "HSE06": 5.94}, "η": {"r²SCAN": 0.44, "LAK": 0.43, "HSE06": 0.47}}, {"nucleus": "⁶⁷Zn of atom 69", "is": "the nearest metal to an H on metal", "neighbours": "O at 1.94, 1.95, 2.26 and 2.36 Å; H at 1.58 Å; nearest metal Ga at 2.92 Å", "from_the_defect_Å": 1.58, "in_the_perfect_film": "O at 1.91, 1.97, 2.11, 2.31 and 2.41 Å; nearest metal Ga at 2.86 Å", "moved_from_there_Å": 0.22, "in_the_perfect_film_in_r²SCAN": {"C_Q_MHz": -24.1, "η": 0.96}, "C_Q_MHz": {"r²SCAN": 28.0, "LAK": 28.6, "HSE06": 28.9}, "η": {"r²SCAN": 0.66, "LAK": 0.65, "HSE06": 0.66}}], "other_atoms_within_4_Å": {"columns": "the atom (and its neighbours), its distance from the defect in Å, C_Q in MHz in the perfect film in r²SCAN, the same here in r²SCAN, LAK and HSE06, and η here in r²SCAN", "rows": ["Ga 19 (4 O and 1 H, was 4 O) 1.79 14.3 9.7 9.8 9.9 0.60", "O 160 (Ga3) 2.43 4.90 5.52 5.21 5.71 0.32", "Ga 47 (4 O) 2.69 18.0 12.0 12.0 12.6 0.96", "O 122 (InGa2Zn) 2.69 -3.56 4.21 4.04 4.33 0.93", "O 116 (Ga3) 2.71 6.30 6.76 6.35 6.96 0.09", "O 138 (InGa2) 2.86 5.47 5.68 5.24 5.92 0.59", "O 129 (InGaZn, was InGa2Zn) 2.93 -3.40 -3.74 -3.61 -3.84 0.83", "O 162 (Ga3Zn) 3.10 -1.92 -2.39 -2.26 -2.52 0.93", "O 121 (InGa2Zn) 3.21 2.80 2.91 2.66 3.11 0.54", "Ga 43 (4 O) 3.39 13.4 11.2 11.2 11.7 0.65", "O 100 (Ga3) 3.43 6.56 6.83 6.42 7.05 0.06", "Ga 40 (5 O) 3.44 26.5 11.9 11.7 12.2 0.10", "O 108 (InGa2) 3.46 3.84 3.49 3.27 3.57 0.33", "Ga 24 (4 O, was 5 O) 3.50 -15.2 -14.9 -15.1 -15.5 0.52", "O 127 (InGa2) 3.60 4.06 4.04 3.84 4.13 0.51", "Ga 49 (5 O) 3.62 -13.9 -18.0 -18.3 -18.8 0.26", "Ga 54 (5 O) 3.64 20.1 15.4 15.4 16.0 0.48", "O 113 (InGa2) 3.64 5.30 5.41 4.90 5.70 0.10", "Ga 30 (4 O) 3.69 10.2 -12.3 -12.4 -12.9 0.21", "O 81 (Ga2Zn) 3.84 5.08 5.19 4.83 5.39 0.18", "Ga 16 (5 O) 3.99 -19.1 19.0 19.1 19.7 0.64"]}, "run_times": ["r²SCAN ground state, with core levels and field gradients, in VASP, 2 runs (174 to 175 atoms): 453 to 765 s each on 16 vCPUs (AMD EPYC).", "LAK ground state, with core levels and field gradients, in VASP (175 atoms): 1,180 s on 16 vCPUs (AMD EPYC).", "HSE06 ground state, with core levels and field gradients, in VASP (175 atoms): 3,143 s on 16 vCPUs (Intel Xeon)."]}